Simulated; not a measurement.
{"formula": "LuPd2Sn", "space_group": "Fm-3m", "property": "phonon spectrum", "method": {"name": "harmonic phonons by finite displacements in r²SCAN", "program": "Our DFT code for the forces and phonopy 4.13 for the interpolation, with our own scripts for the force constants and sums", "known_error": "In our tests on crystals that r²SCAN makes metals without moments, the entropy at 298 K was typically 2% from the measured one and at worst 13% too low (13 crystals), the highest optical frequency at Γ, without any longitudinal shift, typically 4% and at worst 14% (14), and the zone's boundary wasn't tested."}, "notes": ["The force constants are from frozen waves at 8 distinct wavevectors, on a superlattice that is at least 18 Å across.", "The electrons are smeared by 0.15 eV, which weakens any anomaly that comes from the Fermi surface.", "The sums over the modes are given whether or not the crystal survives to each temperature, and leave out anharmonicity, thermal expansion and the electrons' part.", "The k-points can move a metal's low modes far: in our tests a denser mesh raised one by half in one metal, and made a large imaginary one real in another.", "An instability that the Fermi surface causes between the calculated wavevectors could be missed, as could a weak one to a uniform strain.", "The Debye temperature is that of a Debye spectrum with the same mean frequency, and can lie far from the usual one, which rests on the sound waves.", "The dispersion's lines are in the reciprocal axes of the conventional cell, and run from Γ up to the wave that doubles the primitive cell. A point with * is interpolated, which is least sure for the lowest branches, and can make a real mode imaginary.", "The values leave out spin–orbit coupling."], "values": {"has_imaginary_modes": false, "highest_frequency_cm-1": 156, "optical_frequencies_at_gamma_cm-1": [69, 69, 69, 127, 127, 127, 135, 135, 135], "frequencies_at_zone_boundary_cm-1": {"X": [43, 43, 75, 84, 91, 91, 96, 96, 98, 150, 150, 156], "L": [50, 50, 67, 67, 79, 86, 125, 125, 128, 133, 133, 136]}, "dispersion_cm-1": {"(ζ, 0, 0)": {"ζ = 0": [0, 0, 0, 69, 69, 69, 127, 127, 127, 135, 135, 135], "ζ = 1/4*": [20, 20, 48, 67, 67, 69, 124, 124, 128, 130, 138, 138], "ζ = 1/2": [39, 39, 69, 69, 78, 79, 112, 116, 116, 138, 144, 144], "ζ = 3/4*": [42, 42, 79, 79, 80, 87, 97, 106, 106, 148, 148, 150], "ζ = 1": [43, 43, 75, 84, 91, 91, 96, 96, 98, 150, 150, 156]}, "(ζ, ζ, 0)": {"ζ = 0": [0, 0, 0, 69, 69, 69, 127, 127, 127, 135, 135, 135], "ζ = 1/4*": [25, 28, 54, 62, 71, 75, 120, 124, 128, 131, 134, 140], "ζ = 1/2": [33, 56, 59, 74, 82, 98, 106, 117, 127, 134, 138, 149], "ζ = 3/4*": [29, 58, 77, 78, 83, 88, 92, 103, 118, 145, 149, 154], "ζ = 1": [43, 43, 75, 84, 91, 91, 96, 96, 98, 150, 150, 156]}, "(ζ, ζ, ζ)": {"ζ = 0": [0, 0, 0, 69, 69, 69, 127, 127, 127, 135, 135, 135], "ζ = 1/8*": [16, 16, 40, 66, 68, 68, 125, 127, 127, 134, 134, 136], "ζ = 1/4": [31, 31, 50, 67, 67, 85, 118, 126, 126, 133, 133, 137], "ζ = 3/8*": [44, 44, 63, 67, 67, 98, 118, 126, 126, 133, 133, 138], "ζ = 1/2": [50, 50, 67, 67, 79, 86, 125, 125, 128, 133, 133, 136]}}, "density_of_states": {"bin_width_cm-1": 10, "percent_of_modes": [0, 0, 1, 6, 7, 5, 7, 9, 11, 8, 5, 8, 8, 9, 12, 4]}, "mean_frequency_cm-1": 97, "mean_frequency_by_element_cm-1": {"Lu": 104, "Pd": 82, "Sn": 119}, "debye_temperature_of_the_mean_frequency_K": 185, "widest_gap_cm-1": 0, "zero_point_energy_meV_per_atom": 18.0, "vibrational_free_energy_meV_per_atom": {"50 K": 16, "100 K": 9, "200 K": -22, "298 K": -65, "600 K": -240, "1000 K": -533}, "vibrational_entropy_J_per_K_mol_atoms": {"50 K": 8.8, "100 K": 21.1, "200 K": 36.8, "298 K": 46.5, "600 K": 63.7, "1000 K": 76.4}, "isochoric_heat_capacity_J_per_K_mol_atoms": {"50 K": 13.8, "100 K": 21.0, "200 K": 23.8, "298 K": 24.4, "600 K": 24.8, "1000 K": 24.9}, "isochoric_specific_heat_at_298_K_J_per_g_K": 0.193, "mean_on_site_force_constant_N_per_m": {"Lu": 126, "Pd": 48, "Sn": 105}, "rms_displacement_along_one_axis_at_298_K_Å": {"Lu": 0.095, "Pd": 0.133, "Sn": 0.09}, "rms_displacement_along_one_axis_at_0_K_Å": {"Lu": 0.034, "Pd": 0.048, "Sn": 0.037}}, "measured": ["Measured: Debye temperature 246 K (cubic L21 Heusler, ceramic, calorimetric, relaxation calorimetry)."], "structure": {"cell": {"a": 6.666}, "sites": [["Lu", "4a", 0, 0, 0], ["Pd", "8c", 0.25, 0.25, 0.25], ["Sn", "4b", 0.5, 0.5, 0.5]], "relaxed_in": "r²SCAN", "starting_structure": "a measured one from the Crystallography Open Database"}, "ground_state": {"method": "r²SCAN", "program": "our DFT code", "energy_above_hull_meV_per_atom": 0, "magnetic_order": "none"}, "repeats": [{"of": "harmonic phonons", "report": ["VASP repeated the harmonic phonons with r²SCAN, on our DFT code's structure, at 6 of its 8 wavevectors, Γ among them. The other wavevectors have our DFT code's force constants, corrected by the difference between the codes.", "Stability of the harmonic phonons in r²SCAN: no mode is imaginary at the wavevectors that were calculated, and the interpolation finds none between them, though it can miss a weak instability to a uniform strain.", "At Γ the optical modes are at 71 (×3), 128 (×3) and 136 (×3) cm⁻¹. The whole spectrum's top is 157 cm⁻¹.", "On the zone's boundary, where a wave doubles the cell, the lowest mode at each point is 44 cm⁻¹ at X and 50 cm⁻¹ at L. The softest has 70% of its kinetic energy on Pd and 24% on Lu, and moves the atoms mostly across the wavevector. Pd moves furthest.", "The spectrum has no gap wider than 6 cm⁻¹.", "The mean frequency is 98 cm⁻¹. By element it is 105 for Lu, 83 for Pd and 119 for Sn. At 298 K the root-mean-square displacement along one axis is 0.094 Å for Lu, 0.130 Å for Pd and 0.089 Å for Sn.", "The zero-point energy is 18.1 meV per atom, and the vibrational free energy, with it, is −64 meV per atom at 298 K, −238 at 600 K and −530 at 1000 K. At 298 K the entropy is 46.2 and the heat capacity at constant volume 24.4 J/(K·mol of atoms), which is 98% of 3R. These leave out anharmonicity, thermal expansion and the electrons' part.", "For this check both codes moved the atoms by about 0.025 Å, and not the first run's 0.003, so our test by energy that the electrons kept their state is looser. VASP's energy at rest isn't tested, since the codes' energies can't be compared. An instability that VASP would find at a wavevector that it didn't repeat can be missed.", "VASP repeated the forces on our DFT code's structure, and only at some wavevectors, by which our DFT code's were corrected at the rest."], "run_times": {"this_calculation": ["Our DFT code, r²SCAN single point, 11 runs: from 20 s (4 atoms, 12×12×12 k-mesh) to 3.1 min (16 atoms, 432 k-points) on 16 vCPUs (Intel Xeon), summing to 18 min.", "phonopy, phonon spectrum and thermal properties from given force constants (4 atoms): 2 s on 4 vCPUs (Intel Xeon)."]}}], "notes_on_the_results": {"notes": ["The zone's boundary is listed only where a wave doubles the cell. The softest mode there has 71% of its kinetic energy on Pd and 23% on Lu, and moves the atoms mostly across the wavevector. Pd moves furthest.", "The spectrum has no gap wider than 6 cm⁻¹."]}, "run_times": {"this_property": ["Our DFT code, r²SCAN single point (4 atoms, 12×12×12 k-mesh): 13 s on 4 vCPUs (Intel Xeon).", "Our DFT code, r²SCAN single point, 17 runs: from 18 s (4 atoms, 12×12×12 k-mesh) to 3.1 min (16 atoms, 432 k-points) on 16 vCPUs, summing to 25 min.", "phonopy, phonon spectrum and thermal properties from given force constants (4 atoms): 2 s on 4 vCPUs (Intel Xeon).", "phonopy, phonon density of states from given force constants (4 atoms): 2 s on 4 vCPUs (Intel Xeon).", "phonopy, phonon dispersion from given force constants (4 atoms): 2 s on 4 vCPUs (Intel Xeon).", "Together these used 6.7 vCPU-hours."]}}